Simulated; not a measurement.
{"fragment": "Cl", "formula": "Cl", "covered_by": "H*, 18 in the cell, or 15.4 a nm²", "face": "CoSi(100)", "about": "Part of a network of reactions for the thermal atomic layer deposition of CoSi on itself. The slab was cut from the crystal at rev-vdW-DF2's lattice (a = 4.419 Å), and is 7.5 Å thick, with its lowest 50% of atoms held and Co and Si outermost. In rev-vdW-DF2 it had the lowest surface energy, by only 1 to 3%, of 29 endings of 6 low-index faces that aren't polar, each in its smallest cell, at chemical potentials midway between those of the film's equilibria with its two neighbouring solids. In rev-vdW-DF2's tests of this slab with Cl, CO and an adatom, a finer k-mesh than the energies' moved an energy of adsorption by up to 0.008 eV (0.5%), a wider cell (where the site was the same) by 0.005 eV (0.3%), and more held layers by 0.01 eV (0.7%), where the percentages are of those energies' mean size. The clean slab has no moment in rev-vdW-DF2, but r²SCAN+rVV10 has a magnetic state that is 20 meV an atom lower, which isn't used.", "method": "Plane-wave PAW DFT in our DFT code. rev-vdW-DF2 made the structures and vibrations, from starts that learned potentials proposed, and r²SCAN+rVV10, optB88-vdW and RPBE are single points on those structures. optB88-vdW is close kin to rev-vdW-DF2, so their agreement shows little. RPBE has no dispersion, so it binds large fragments too weakly, to the slab and to each other. A star marks what is adsorbed. Energies are electronic, with no zero-point energy unless they say so. PET-MAD ran with D3 dispersion. The slab is Co48Si48, with its lowest 48 atoms held, in a cell of 1.17 nm² by 22.5 Å, with a dipole correction. Its k-mesh is 2×2 shifted for structures and 3×3 for energies, which are extrapolated from a Gaussian smearing of 0.2 eV. Each energy had a search for lower electronic states. rev-vdW-DF2's also tested for a magnet, and the other methods have spin only where it found one. In a bond or a structure the slab's atoms are marked (s) and the layer's (l), and z is from the slab's highest atom under the layer alone. Atoms count as bonded within 1.22 times the sum of their covalent radii plus 0.1 Å, and hollows of different stacking aren't told apart. Wavenumbers are with the slab held still, so by the reduced mass the stretch of a bond to one of its atoms is too low, by up to about half where that atom is much the lighter. The layer is held still too, so the stretch of a heavy atom's bond to one of its light atoms can be several times too low. The layer's copies are spectators, and whatever the equation names is added to them. Every structure has that same count, which stay whole on the slab but are arranged anew, and its energy is taken against the layer alone, as its own search arranged it, which needn't be the lowest way. What is added can squeeze the spectators into the rest of a small cell, which can cost more than on a wide face at this coverage. Only a metal atom that is added, bare or in a complex, may bond to spectators, and not if one of its ligands is their like. Any other bond to one counts as another species, and so as another step. Whether such a layer would form, or last at a process's temperature, isn't tested here.", "the_layer_alone_in_rev-vdW-DF2": {"copies_by_their_bonds": {"H to 1 Co and 1 Si": 16, "H to 1 Co": 2}}, "known_errors": ["Against 9 binding energies of H, O and small molecules on Ru, Rh and Ir, derived from measurements, the mean absolute error was 0.33 eV (29% of the mean size) in rev-vdW-DF2, 0.49 (43%) in r²SCAN+rVV10, 0.33 (29%) in optB88-vdW and 0.29 (25%) in RPBE. In rev-vdW-DF2, all of them were too strong. RPBE's error is mostly that of NH₃ and two alkanes, which it binds too weakly or not at all. In rev-vdW-DF2, 7 differences between them of over 0.2 eV (0.61 on average) were 25% off, and 100% had the right sign. So rev-vdW-DF2 missed our pass mark (0.2 eV and 25%, with differences under 50% off and 85% right in sign). Trends between faces are barely tested. No measured case had a halogen, a precursor or a large ligand, or was on Mo or a compound.", "That check is of clean faces. Among spectators only two values were checked, water's binding among O on Ru and CO's barrier to burning among O on Rh (with 0.44 of a layer, against the measured 0.5), and the mean absolute error was 0.18 eV (20% of the mean size) in rev-vdW-DF2, 0.33 (37%) in r²SCAN+rVV10, 0.18 (21%) in optB88-vdW and 0.27 (30%) in RPBE. These are too few for a pass.", "A lower arrangement may exist. A fragment that is no step's reactant has seldom had such a start.", "Of 161 random states and tops on covered faces, a search twice as long from another seed found one lower by over 0.1 eV for 29 (18%), by 1.12 eV at most, and only a higher one for 25. It found one for 1 of the 2 that had none.", "In 14 random cases with no spin in the narrower cells, VASP's r²SCAN+rVV10 gave the saddles' heights over their two ends within 0.008 eV of this program's on average (1.0% of their mean size), and 0.04 eV at worst."], "search": "The learned potential PET-MAD relaxed 68 starts, and then 32 changes to the lowest. Some were set aside, as two spectators came within bonding distance (28 starts). Another learned potential relaxed the lowest again. DFT relaxed 5 of the proposed structures.", "reaction": "Cl(g) → Cl*", "its_energy_eV": {"covered": {"rev-vdW-DF2": -2.94, "r²SCAN+rVV10": -2.99, "optB88-vdW": -2.87, "RPBE": -2.4, "range": "0.59 eV, 21% of their mean size (0.12 eV without RPBE)", "signs": "agree"}, "clean": {"rev-vdW-DF2": -3.45, "r²SCAN+rVV10": -3.55, "optB88-vdW": -3.41, "RPBE": -3.01}}, "rise_from_the_clean_face_eV": {"rev-vdW-DF2": 0.51, "r²SCAN+rVV10": 0.55, "optB88-vdW": 0.54, "RPBE": 0.61, "range": "0.10 eV, 18% of their mean size (0.04 eV without RPBE)", "signs": "agree"}, "in_rev-vdW-DF2": {"bonded": "Cl to 1 Co and 1 Si", "bonded_on_the_clean_face": "Cl to 1 Co and 1 Si", "bonds_to_the_slab_Å": {"Cl1–Si(s)": [2.25], "Cl1–Co(s)": [2.39]}, "bader_charge_e": -0.64, "work_function_eV": {"the_layer_alone": 4.63, "with_it": 4.72}, "wavenumbers_cm-1": "113 130 245", "to_the_nearest_spectators_Å": ["Cl1–H(l) 2.63", "Cl1–H(l) 3.07", "Cl1–H(l) 3.08"], "structure_Å": "Cl1 0.00 0.00 1.88; Si(s) 0.66 -1.00 -0.03; Co(s) -0.38 1.15 -0.18; H(l) -0.73 -2.12 0.51; H(l) 2.53 1.07 0.52; H(l) 2.73 -1.23 1.20"}, "run_times": ["a search for a fragment's layers with the learned potential PET-MAD (124 atoms): 2,853 s on 16 vCPUs (AMD EPYC).", "anneals by molecular dynamics, and relaxations with a learned potential, and not DFT (114 atoms): 165 s on one shared H100.", "relaxations with a learned potential, and not DFT, 2 runs (114 to 115 atoms): 1 s each on one shared H100.", "rev-vdW-DF2 relaxation of a slab in our DFT code, 9 runs (114 to 115 atoms): 71 to 258 s each on 16 vCPUs (AMD EPYC, Intel Xeon).", "rev-vdW-DF2 single point on a slab in our DFT code, with a search for lower electronic states, 4 runs (114 to 115 atoms): 23 to 532 s each on 16 vCPUs (AMD EPYC, Intel Xeon).", "a search for a fragment's poses with the learned potential PET-MAD (97 atoms): 96 s on 16 vCPUs (AMD EPYC).", "a search for a fragment's poses among spectators with the learned potential PET-MAD (115 atoms): 716 s on 16 vCPUs (Intel Xeon).", "r²SCAN+rVV10 single point on a slab in our DFT code, with a search for lower electronic states, 2 runs (114 to 115 atoms): 185 to 411 s each on 16 vCPUs (AMD EPYC, Intel Xeon).", "optB88-vdW single point on a slab in our DFT code, with a search for lower electronic states, 2 runs (114 to 115 atoms): 79 to 120 s each on 16 vCPUs (AMD EPYC, Intel Xeon).", "RPBE single point on a slab in our DFT code, with a search for lower electronic states, 2 runs (114 to 115 atoms): 36 to 50 s each on 16 vCPUs (AMD EPYC).", "rev-vdW-DF2 force constants of an adsorbate by finite differences in our DFT code (115 atoms): 92 s on 16 vCPUs (AMD EPYC)."]}